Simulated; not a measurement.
{"formula": "C28H34CuN4O6", "space_group": "P-1", "property": "refractive index and optical absorption", "method": {"name": "r²SCAN+rVV10 by independent particles, moved to HSE06's gap, without excitons, local fields, phonons or spin–orbit coupling", "program": "dft", "known_error": "We have no test on magnets, and in our tests on 54 other crystals with direct gaps over 1.2 eV, it missed the refractive index measured below the gap by 3% on average."}, "notes": ["In a magnet one shift for all transitions is crude, and those within an ion's own shell, which colour many such crystals, are missing. Local fields would lower the index and the absorption most for light polarised perpendicular to its chains.", "The onsets share the error of HSE06's gap. In our tests on nine magnetic oxides of copper, HSE06's gap was always wider than the measured one, by 1.4 eV on average.", "Coordinates of k are in the reciprocal axes of the conventional cell.", "The remaining notes are on the crystal's structure and ground state.", "r²SCAN binds monovalent Cu in oxides too weakly against divalent Cu and the metal, by about 0.1 eV for each Cu atom in our test against measurement. So it makes Cu₂O unstable against CuO and Cu, though the real one is stable.", "Without a U, the gap in r²SCAN+rVV10 of a compound with moments on an open d shell can be several times too narrow.", "r²SCAN+rVV10 can choose the wrong magnetic order, or give one to a crystal that really has none."], "caution": "The crystal's structure or ground state is in some doubt; see the notes after the results.", "structure": {"cell": {"a": 7.521, "b": 9.254, "c": 11.025, "alpha": 75.28, "beta": 75.46, "gamma": 65.44}, "sites": [["N", "2i", 0.0318, 0.1685, 0.0618], ["N", "2i", 0.186, 0.2147, 0.0067], ["H", "2i", -0.0638, 0.4659, 0.7737], ["H", "2i", 0.2584, 0.2369, 0.3668], ["H", "2i", 0.2456, 0.1146, 0.5954], ["H", "2i", 0.1845, 0.4343, 0.7639], ["H", "2i", 0.3044, 0.4995, 0.0669], ["H", "2i", 0.2788, 0.1759, 0.9254], ["H", "2i", 0.2155, 0.8406, 0.6685], ["H", "2i", 0.3201, 0.8115, 0.8035], ["H", "2i", 0.3684, 0.5879, 0.3317], ["H", "2i", 0.3542, 0.4606, 0.5596], ["H", "2i", 0.4878, 0.3081, 0.0407], ["H", "2i", 0.3907, 0.8963, 0.3825], ["H", "2i", 0.361, 0.4387, 0.918], ["H", "2i", 0.3534, 0.6438, 0.7376], ["H", "2i", 0.2899, 0.0291, 0.2475], ["H", "2i", 0.4262, 0.7953, 0.185], ["H", "2i", 0.4756, -0.0085, 0.7275], ["Cu", "1a", 0, 0, 0], ["C", "2i", -0.0266, 0.6455, 0.8389], ["C", "2i", 0.1204, 0.2743, 0.4329], ["C", "2i", 0.1139, 0.2053, 0.5603], ["C", "2i", 0.0729, 0.8166, 0.2166], ["C", "2i", 0.063, 0.7459, 0.3542], ["C", "2i", 0.0668, 0.7475, 0.8432], ["C", "2i", 0.0479, 0.6053, 0.6119], ["C", "2i", 0.0392, 0.5283, 0.7501], ["C", "2i", 0.1882, 0.3267, 0.0634], ["C", "2i", 0.2318, 0.6264, 0.3986], ["C", "2i", 0.2238, 0.5564, 0.5259], ["C", "2i", 0.2491, 0.762, 0.7591], ["C", "2i", 0.3431, 0.3969, 0.0206], ["C", "2i", 0.4274, 0.9442, 0.2816], ["O", "2i", 0.0894, 0.0903, 0.8233], ["O", "2i", 0.2371, 0.7841, 0.1435], ["O", "2i", 0.4711, 0.1815, 0.7914]], "relaxed_in": "r²SCAN+rVV10", "starting_structure": "a measured one from the Crystallography Open Database"}, "values": {"refractive_index_at_long_wavelengths": 1.66, "electronic_permittivity": 2.77, "refractive_index_at_589_nm": 1.69, "refractive_index_at_589_nm_by_polarisation": {"at 14° from b": 1.6, "at 45° from a": 1.68, "at 39° from c": 1.79}, "birefringence_at_long_wavelengths": 0.179, "birefringence_at_589_nm": 0.197, "abbe_number": 35, "onset_of_direct_absorption_at_1_per_μm_eV": 4.54, "onset_above_band_gap_eV": 0.64, "onset_of_direct_absorption_at_10_per_μm_eV": 5.63, "direct_absorption_at_589_nm_per_μm": 0, "efficiency_of_an_ideal_solar_cell_0.5_μm_thick_by_direct_absorption_percent": 0.0}, "ground_state": {"method": "r²SCAN+rVV10", "program": "dft", "energy_above_hull_meV_per_atom": 166, "magnetic_order": "ferromagnetic", "kind_of_order_is_decided_in_this_method": false}, "notes_on_the_results": {"notes": ["Every transition is moved up by 1.69 eV, which makes the least direct gap 3.92 eV, as in HSE06. The band gap in HSE06 is 3.89 eV, and without phonons nothing is absorbed between the two.", "The transition across r²SCAN+rVV10's least direct gap, at the zone-boundary point k = (0, 0.5, 0), is forbidden or nearly so: its Kane energy 2|p|²/m is under 0.01 eV. The first transition at that point whose mean Kane energy is 1 eV or more lies 1.85 eV higher.", "Direct absorption that is under 1 per μm, but can still matter in a thick piece, begins at the least direct gap of 3.92 eV.", "Some polarisation reaches 1 per μm at 4.51 eV, and each has done so by 5.84 eV. But they don't all reach it at once until 6.01 eV.", "Up to 11 eV, the mean ε₂, smoothed, has peaks of 3.3 at 6.1 eV, 3.9 at 7.0 eV and 1.5 at 8.9 eV.", "The remaining notes are on the crystal's structure and ground state.", "The crystal's relaxation moved far from the starting structure.", "Its volume ends 6% smaller and its cell's a ends 6% shorter than in the measured structure from which it began. The calculation leaves out thermal and zero-point expansion.", "The magnetic order is undecided, since the lowest states are too close to rank with confidence. The spins lie 7.5 Å or more apart and hardly couple, so they would be paramagnetic at all but the lowest temperatures."]}, "run_times": {"this_property": ["HSE06 single point with band energies (73 atoms, 12 k-points, bands at 7 k-points, spin-polarised): 89 s on 32 vCPUs (AMD EPYC).", "r²SCAN+rVV10 single point with independent-particle optics, 2 runs (73 atoms, 72 k-points, spin-polarised): 3.7 min (1 k-point for the optics, 93 empty bands) and 82 min (167 empty bands) on 16 vCPUs (AMD EPYC).", "Together these used 24 vCPU-hours."]}}